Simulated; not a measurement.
{"material": "HfO2 with Ce on 12.5% of the cation sites, with the dopants in quasi-random arrangement 2, stress-free", "series": ["HfO2 with 4 Ce on cation sites, in a cell of 32 formula units, stress-free: the dopants' arrangement changes", "HfO2 with 4 X on cation sites, in a cell of 32 formula units, with the dopants in quasi-random arrangement 2, stress-free: the element X changes", "HfO2 with n Ce on cation sites, in a cell of 32 formula units, with the dopants in quasi-random arrangement 2, stress-free: the number n changes"], "method": "Plane-wave PAW DFT in our DFT code, with static nuclei, in a neutral periodic cell of 32 formula units, Hf28Ce4O64. Structures were searched with the learned potential PET-MAD, which also proposed the steps, and relaxed on r²SCAN+rVV10's forces at the k-point (¼, ¼, ¼). Values in r²SCAN, PBEsol and LDA are each relaxed again in that functional, on its own lattice, and HSE06's are single points on the r²SCAN+rVV10 structures. Energies, gaps and charges are taken on four k-points that include Γ, after a search for lower electronic states, which also tries spin in the main method, and in the others if the gap is narrow. A gap is between the last filled and the first empty level there, a defect's included. The smooth cutoff is centred at 570 eV, or 510 eV in HSE06. The cell's edges are free and its angles held. The polar phase's long axis is a, its polar and spacer layers alternate along b, and its polar axis is c. Space groups are those of the pure oxides. The starting state was tested for a plateau by relaxing its atoms further, towards 0.001 eV/Å, and then its cell if they moved, and any fall of over 0.5 meV per formula unit was kept. The reversed states and any minimum on a route weren't tested so. The cations are in one fixed quasi-random arrangement. Coordinations are Hoppe's effective ones, with their weighted bond lengths. The dopants' and vacancies' sites aren't searched again in the reversed state, so it can differ in energy. Uniform reversal is a climbing elastic band on which the rows of anions along c are held in step, as is the ions' net shift along a and b. The atoms are otherwise free. A barrier is its top over the starting state. That top wasn't tested for a second unstable direction, so a lower way may lie beside it. The polarisation is half the charge that a reversal moves along c, by Berry phases. Those phases, and the images' and the reversed state's energies, are at (¼, ¼, ¼). The steepest slope is the field along c at which the band's own path would run downhill throughout. Nothing is relaxed in a field, so it only estimates the intrinsic coercive field. Real films switch by nuclei and moving walls, at lower fields. The free path holds no atoms, and its barrier depends on the cell's size. It was searched with PET-MAD, on which its way between the saddles rests. The other methods have only the saddle that is highest in the main one.", "known_errors": ["The checks against measurements give mean differences, for r²SCAN+rVV10 unless another method is named. Our marks were set beforehand. A value's is in brackets, and changes between compositions or stresses have to be within 50% of their size, with 80% going the right way.", "The polarisation by the tetragonal route, against spontaneous ones inferred from Y-doped HfO2 films: 12% off on 3 values (mark 20%). This met our marks.", "That polarisation, against √3 times the remanent one of (111) HfO2 films with Ce, Y or Zr: 2.1 times as large on 5 values (mark 20%); the changes are 46% off; 2 of 2 go the right way. This missed our marks. A remanent value counts only the part of a film that is polar and switches.", "The steepest slope of a uniform reversal's energy against its polarisation, on the route where it's least, against the coercive fields along c of (111) HfO2 films with Ce, Y or Zr: 7.7 times as large on 5 values (mark 50%). This missed our marks. Films switch by nuclei and moving walls.", "Barriers have no measured values. Other dopants weren't checked, nor the effects of vacancies or strain.", "VASP's r²SCAN+rVV10 differs by 4% on 22 barriers (of 74 meV per formula unit on average).", "In undoped crystals, on 24 barriers (of 106 meV per formula unit on average), the differences from the RPA are 5% for r²SCAN+rVV10, 7% for r²SCAN, 5% for PBEsol, 9% for LDA and 12% for HSE06.", "The free path is searched twice, the second time harder, and the lower sound one is kept. ", "Our DFT code warns that the Berry phases' mesh is coarse, but 2×2×4 k-points changed 15 polarisations by 0.3% at most.", "Another quasi-random arrangement of the dopants changed 48 uniform barriers by 11% on average, and 37 meV per formula unit at most."], "starting_state": {"r²SCAN+rVV10": {"a_b_c_A": [5.272, 5.077, 5.098], "volume_per_cation_site_A3": 34.12, "by_element": {"Ce": {"coordination": 6.7, "bond_A": 2.263, "bader_charge_e": 2.41}, "Hf": {"coordination": 6.8, "bond_A": 2.136, "bader_charge_e": 2.73}, "O": {"coordination": 3.4, "bond_A": 2.146, "bader_charge_e": -1.34}}, "mean_anion_shifts_from_fluorite_A": {"tetragonal_along_a": 0.343, "polar_along_c": 0.273, "antipolar_along_c": 0.278}}, "gap_eV": {"r²SCAN+rVV10": 2.31, "HSE06": 3.9}}, "uniform_reversal": {"by the tetragonal structure": {"motion": "The threefold oxygens go back through their fluorite sites, and the same layers end polar.", "barrier_meV_per_formula_unit": {"r²SCAN+rVV10": 57.6, "r²SCAN": 58.4, "PBEsol": 50.4, "LDA": 45.7, "HSE06": 53.8}, "polarisation_uC_per_cm2": {"r²SCAN+rVV10": 49.2, "r²SCAN": 47.1, "PBEsol": 49.0, "LDA": 51.0}, "steepest_slope_as_a_field_there_and_back_MV_per_cm": {"r²SCAN+rVV10": [13.5, 13.6], "r²SCAN": [13.3, 13.6], "PBEsol": [12.5, 12.7], "LDA": [11.9, 11.9]}, "reversed_state's_energy_meV_per_formula_unit": {"r²SCAN+rVV10": 2.9, "r²SCAN": 2.8, "PBEsol": 2.2, "LDA": 2.3}, "r²SCAN+rVV10": {"band": "It began as a straight one by the undistorted tetragonal structure, since a band by way of the relaxed tetragonal minimum was higher.", "anions'_mean_travel_against_the_cations_A": 0.542, "effective_charge_of_an_anion_over_that_travel_e": -1.93, "images": {"charge_switched_uC_per_cm2": [0.0, 6.5, 12.8, 19.4, 27.0, 34.4, 49.7, 66.6, 72.1, 79.2, 85.8, 91.9, 98.3], "energy_meV_per_formula_unit": [0.0, 6.5, 22.3, 40.6, 53.3, 56.2, 54.0, 57.6, 55.3, 43.6, 25.4, 9.4, 2.9], "largest_force_left_eV_per_A": 0.04}}, "top": {"r²SCAN+rVV10": {"a_b_c_A": [5.232, 5.099, 5.102], "volume_per_cation_site_A3": 34.04, "by_element": {"Ce": {"coordination": 7.4, "bond_A": 2.288, "bader_charge_e": 2.41}, "Hf": {"coordination": 6.4, "bond_A": 2.133, "bader_charge_e": 2.74}, "O": {"coordination": 3.2, "bond_A": 2.149, "bader_charge_e": -1.35}}, "mean_anion_shifts_from_fluorite_A": {"tetragonal_along_a": 0.273, "polar_along_c": -0.086, "antipolar_along_c": -0.055}}, "gap_eV": {"r²SCAN+rVV10": 2.43, "HSE06": 3.94}}}, "with the layers changing roles": {"motion": "The spacer layers turn polar as the polar ones turn into spacers. Halfway is the Pbcn structure, or the tetragonal one where the antipolar shift vanishes.", "barrier_meV_per_formula_unit": {"r²SCAN+rVV10": 83.9, "r²SCAN": 56.1, "PBEsol": 81.5, "HSE06": 42.5}, "HSE06_along_the_band": {"about": "The r²SCAN+rVV10 top is image 8, where the start is 0. HSE06 was run on each inner image whose r²SCAN+rVV10 energy over the start is positive and exceeds 80% of HSE06's at that top, and its highest counts as its top. Its own path wasn't relaxed.", "energy_by_image_meV_per_formula_unit": {"2": 28.1, "3": 40.9, "4": 35.0, "5": 20.9, "6": 10.6, "7": 21.4, "8": 37.1, "9": 42.5, "10": 30.1}}, "another_way": "In r²SCAN+rVV10 this band keeps an antipolar shift halfway, as the Pbcn structure does. A second band to the same state, begun by the tetragonal structure, has a barrier of 58.2 meV per formula unit. So this route's other values aren't for the lowest way to that state.", "polarisation_uC_per_cm2": {"r²SCAN+rVV10": 49.5, "r²SCAN": 47.4, "PBEsol": 49.3, "LDA": 51.5}, "steepest_slope_as_a_field_there_and_back_MV_per_cm": {"r²SCAN+rVV10": [15.2, 14.7], "r²SCAN": [11.9, 11.4], "PBEsol": [14.7, 14.1]}, "reversed_state's_energy_meV_per_formula_unit": {"r²SCAN+rVV10": 4.5, "r²SCAN": 4.5, "PBEsol": 4.1, "LDA": 4.3}, "no_field": "In LDA the band takes another way, or is too irregular for one.", "antipolar_shift_near_halfway_A": {"r²SCAN+rVV10": 0.38, "r²SCAN": 0.39, "PBEsol": 0.38, "LDA": 0.01}, "r²SCAN+rVV10": {"anions'_mean_travel_against_the_cations_A": 0.547, "effective_charge_of_an_anion_over_that_travel_e": -1.93, "images": {"charge_switched_uC_per_cm2": [0.0, 10.0, 21.0, 31.2, 40.4, 45.5, 49.4, 53.4, 59.5, 68.2, 78.4, 89.2, 99.1], "energy_meV_per_formula_unit": [0.0, 14.0, 48.0, 74.3, 82.9, 79.8, 77.1, 79.9, 83.9, 76.0, 50.6, 18.1, 4.5], "largest_force_left_eV_per_A": 0.05}}, "top": {"r²SCAN+rVV10": {"a_b_c_A": [5.556, 5.045, 5.176], "volume_per_cation_site_A3": 36.27, "by_element": {"Ce": {"coordination": 6.0, "bond_A": 2.238, "bader_charge_e": 2.42}, "Hf": {"coordination": 5.8, "bond_A": 2.088, "bader_charge_e": 2.74}, "O": {"coordination": 2.9, "bond_A": 2.102, "bader_charge_e": -1.35}}, "mean_anion_shifts_from_fluorite_A": {"tetragonal_along_a": 0.478, "polar_along_c": -0.065, "antipolar_along_c": 0.314}}, "gap_eV": {"r²SCAN+rVV10": 2.44, "HSE06": 4.1}}}, "across the cation planes": {"motion": "The threefold oxygens go on through a plane of cations, by the Pbcm structure. That moves charge the opposite way to the other two routes.", "barrier_meV_per_formula_unit": {"r²SCAN+rVV10": 156.0, "r²SCAN": 168.2, "PBEsol": 157.6, "LDA": 154.6, "HSE06": 185.5}, "polarisation_uC_per_cm2": {"r²SCAN+rVV10": 70.3, "r²SCAN": 71.8, "PBEsol": 70.7, "LDA": 70.6}, "steepest_slope_as_a_field_there_and_back_MV_per_cm": {"r²SCAN+rVV10": [16.2, 16.4], "r²SCAN": [17.2, 17.4], "PBEsol": [17.2, 17.4], "LDA": [18.1, 18.3]}, "reversed_state's_energy_meV_per_formula_unit": {"r²SCAN+rVV10": 0.8, "r²SCAN": 0.7, "PBEsol": 0.7, "LDA": 0.8}, "r²SCAN+rVV10": {"anions'_mean_travel_against_the_cations_A": 0.729, "effective_charge_of_an_anion_over_that_travel_e": -2.05, "images": {"charge_switched_uC_per_cm2": [0.0, 7.9, 18.8, 33.5, 50.9, 70.4, 89.4, 106.5, 121.2, 132.5, 140.6], "energy_meV_per_formula_unit": [0.0, 9.1, 40.0, 90.3, 137.1, 155.9, 138.5, 93.6, 42.8, 10.4, 0.8], "largest_force_left_eV_per_A": 0.05}}, "top": {"r²SCAN+rVV10": {"a_b_c_A": [5.296, 5.025, 5.017], "volume_per_cation_site_A3": 33.38, "by_element": {"Ce": {"coordination": 6.8, "bond_A": 2.284, "bader_charge_e": 2.4}, "Hf": {"coordination": 6.2, "bond_A": 2.117, "bader_charge_e": 2.72}, "O": {"coordination": 3.1, "bond_A": 2.12, "bader_charge_e": -1.34}}, "mean_anion_shifts_from_fluorite_A": {"tetragonal_along_a": 0.369, "polar_along_c": 0.628, "antipolar_along_c": 0.628}}, "gap_eV": {"r²SCAN+rVV10": 2.2, "HSE06": 3.74}}}}, "easiest_uniform_route": {"r²SCAN+rVV10": "by the tetragonal structure or with the layers changing roles (within 2 meV)", "r²SCAN": "with the layers changing roles", "note": "r²SCAN+rVV10 counts the second band with the layers changing roles. The other methods have only the first bands."}, "lowest_free_path_found": {"search": "PET-MAD relaxed 14 paths, towards 3 reversed states. The one that was kept, by its r²SCAN+rVV10 top, began as the route by the tetragonal structure, taken as a moving front. It has 1 high summit in PET-MAD, of which r²SCAN+rVV10 refined 1. No path began from the second, lower band with the layers changing roles, which might have led to a lower one.", "barrier_meV_per_formula_unit": {"r²SCAN+rVV10": 51.3, "r²SCAN": 51.5, "PBEsol": 44.2, "LDA": 39.1}, "r²SCAN+rVV10": {"barrier_eV_per_cell": 1.64, "barrier_over_the_lowest_uniform_one": 0.89, "rows_of_oxygen_at_the_top": {"under a fifth of the way": 0, "on their way": 7, "over four fifths of the way": 1}}, "top": {"r²SCAN+rVV10": {"a_b_c_A": [5.222, 5.101, 5.116], "volume_per_cation_site_A3": 34.07, "by_element": {"Ce": {"coordination": 7.5, "bond_A": 2.299, "bader_charge_e": 2.42}, "Hf": {"coordination": 6.5, "bond_A": 2.133, "bader_charge_e": 2.73}, "O": {"coordination": 3.3, "bond_A": 2.15, "bader_charge_e": -1.35}}, "mean_anion_shifts_from_fluorite_A": {"tetragonal_along_a": 0.272, "polar_along_c": -0.074, "antipolar_along_c": -0.049}}, "gap_eV": {"r²SCAN+rVV10": 2.34, "HSE06": 3.84}}}, "changes": {"from": "HfO2 with Ce on 12.5% of the cation sites, stress-free", "the barrier to uniform reversal by the tetragonal structure, in meV per formula unit": {"r²SCAN+rVV10": -2.9, "r²SCAN": -2.9, "PBEsol": -3.0, "LDA": -3.3, "HSE06": -2.7, "methods_agree_on_the_sign": "yes"}, "the barrier to uniform reversal with the layers changing roles, in meV per formula unit": {"r²SCAN+rVV10": 2.7, "r²SCAN": 0.8, "PBEsol": 2.7, "HSE06": 0.5, "methods_agree_on_the_sign": "too close to tell among these, but there is no value in LDA", "note": "The other case's record lists a doubt on this."}, "the barrier to uniform reversal across the cation planes, in meV per formula unit": {"r²SCAN+rVV10": -5.8, "r²SCAN": -6.2, "PBEsol": -6.2, "LDA": -7.1, "HSE06": -5.8, "methods_agree_on_the_sign": "yes"}, "the barrier on the lowest free path found, in meV per formula unit": {"r²SCAN+rVV10": -6.5, "PBEsol": -6.7, "LDA": -6.8, "methods_agree_on_the_sign": "yes among these, but there is no value in r²SCAN", "note": "The other case's record lists a doubt on this. The two paths differ in kind, as only one has its rows in step at its top."}, "the polarisation that reverses by the tetragonal structure, in μC/cm²": {"r²SCAN+rVV10": 0.3, "r²SCAN": 0.2, "PBEsol": 0.2, "LDA": 0.3, "methods_agree_on_the_sign": "too close to tell"}, "the polarisation that reverses across the cation planes, in μC/cm²": {"r²SCAN+rVV10": -0.9, "r²SCAN": -0.7, "PBEsol": -0.7, "LDA": -1.0, "methods_agree_on_the_sign": "yes"}}, "r²SCAN+rVV10_structure_at_the_top_by_the_tetragonal_structure": {"cell_A": [[10.465, 0.0, 0.0], [0.0, 10.199, 0.0], [0.0, 0.0, 10.205]], "fractional_positions": {"Ce": "0.9938 0.9955 0.0195; 0.9987 0.2519 0.2716; 0.2516 0.0017 0.7685; 0.2536 0.5034 0.2671", "Hf": "0.9921 0.0048 0.5254; 0.0044 0.2556 0.7703; 0.9901 0.5075 0.0236; 0.9935 0.5055 0.5265; 0.0000 0.7516 0.2756; 0.0064 0.7418 0.7754; 0.2520 0.9993 0.2738; 0.2472 0.2484 0.0202; 0.2487 0.2498 0.5195; 0.2550 0.5005 0.7712; 0.2527 0.7496 0.0232; 0.2435 0.7464 0.5236; 0.4957 0.0014 0.0261; 0.4973 0.0007 0.5209; 0.5039 0.2447 0.2726; 0.5067 0.2469 0.7746; 0.5002 0.4977 0.0219; 0.4956 0.5003 0.5257; 0.5060 0.7485 0.2759; 0.5032 0.7465 0.7737; 0.7517 0.0008 0.2765; 0.7506 0.0007 0.7716; 0.7423 0.2441 0.0262; 0.7444 0.2521 0.5266; 0.7522 0.5041 0.2769; 0.7533 0.5010 0.7764; 0.7396 0.7474 0.0225; 0.7440 0.7486 0.5268", "O": "0.1510 0.1277 0.1471; 0.1055 0.1115 0.3981; 0.1416 0.1342 0.6414; 0.1052 0.1278 0.8940; 0.1041 0.3787 0.1241; 0.1467 0.3685 0.3953; 0.0913 0.3800 0.6396; 0.1666 0.3585 0.8747; 0.1400 0.6352 0.1415; 0.0969 0.6254 0.4023; 0.1483 0.6275 0.6506; 0.0995 0.6088 0.8919; 0.1010 0.8765 0.1556; 0.1603 0.8653 0.3924; 0.0908 0.8727 0.6421; 0.1431 0.8572 0.8961; 0.3974 0.1265 0.1472; 0.3504 0.1346 0.3929; 0.4004 0.1329 0.6406; 0.3625 0.1386 0.8983; 0.3562 0.3774 0.1255; 0.4073 0.3810 0.3871; 0.3414 0.3855 0.6295; 0.4144 0.3926 0.8742; 0.4014 0.6326 0.1405; 0.3590 0.6421 0.3992; 0.4001 0.6261 0.6482; 0.3489 0.6324 0.8936; 0.3433 0.8854 0.1318; 0.4120 0.8943 0.3737; 0.3511 0.8775 0.6250; 0.4037 0.8783 0.8890; 0.6415 0.1140 0.1450; 0.6008 0.1154 0.3929; 0.6473 0.1206 0.6448; 0.6032 0.1187 0.8960; 0.5962 0.3612 0.1327; 0.6548 0.3617 0.3821; 0.5934 0.3660 0.6343; 0.6585 0.3659 0.8858; 0.6476 0.6153 0.1438; 0.6017 0.6141 0.3943; 0.6485 0.6188 0.6470; 0.6011 0.6200 0.8953; 0.5917 0.8619 0.1330; 0.6562 0.8616 0.3848; 0.5929 0.8665 0.6361; 0.6511 0.8672 0.8853; 0.8779 0.1273 0.1457; 0.8459 0.1293 0.4007; 0.8978 0.1360 0.6443; 0.8482 0.1332 0.8895; 0.8439 0.3828 0.1362; 0.8943 0.3944 0.3950; 0.8422 0.3849 0.6402; 0.9096 0.3860 0.8861; 0.8959 0.6286 0.1489; 0.8476 0.6397 0.3931; 0.8963 0.6354 0.6447; 0.8500 0.6282 0.8979; 0.8395 0.8725 0.1417; 0.9090 0.8921 0.3814; 0.8378 0.8921 0.6251; 0.8927 0.8745 0.8738"}}, "notes_on_the_results": {"doubts": ["In LDA the band with the layers changing roles settled on another way than in r²SCAN+rVV10, so its top (46.8 meV per formula unit) isn't counted as this route's barrier."]}, "run_times": ["tighter r²SCAN+rVV10 relaxations of the phases in our DFT code, 5 runs (96 atoms): 55 to 107 s each on 8 vCPUs (AMD EPYC, Intel Xeon).", "one route's r²SCAN+rVV10 relaxations and elastic bands in our DFT code, with starts and steps from PET-MAD, 4 runs (96 atoms): 307 to 680 s each on 16 vCPUs (AMD EPYC).", "a search for paths with PET-MAD, and its r²SCAN+rVV10 saddles in our DFT code, 2 runs (96 atoms): 1,162 to 2,855 s each on 16 vCPUs (Intel Xeon).", "r²SCAN+rVV10 single points in our DFT code, with a search for lower electronic states and Bader charges (96 atoms): 2,950 s on 8 vCPUs (Intel Xeon).", "the phases, bands and saddle relaxed again in r²SCAN, in our DFT code, with steps from PET-MAD (96 atoms): 2,970 s on 8 vCPUs (Intel Xeon).", "tighter r²SCAN relaxations of the phases in our DFT code (96 atoms): 788 s on 8 vCPUs (Intel Xeon).", "r²SCAN single points in our DFT code, with a search for lower electronic states (96 atoms): 1,555 s on 8 vCPUs (AMD EPYC).", "the phases, bands and saddle relaxed again in PBEsol, in our DFT code, with steps from PET-MAD (96 atoms): 1,665 s on 8 vCPUs (AMD EPYC).", "tighter PBEsol relaxations of the phases in our DFT code (96 atoms): 537 s on 8 vCPUs (Intel Xeon).", "PBEsol single points in our DFT code, with a search for lower electronic states (96 atoms): 1,543 s on 8 vCPUs (Intel Xeon).", "the phases, bands and saddle relaxed again in LDA, in our DFT code, with steps from PET-MAD (96 atoms): 5,154 s on 8 vCPUs (Intel Xeon).", "tighter LDA relaxations of the phases in our DFT code (96 atoms): 445 s on 8 vCPUs (Intel Xeon).", "LDA single points in our DFT code, with a search for lower electronic states (96 atoms): 1,735 s on 8 vCPUs (Intel Xeon).", "HSE06 single points in our DFT code, with a search for lower electronic states (96 atoms): 5,259 s on 16 vCPUs (AMD EPYC).", "r²SCAN+rVV10 single points in our DFT code, with a search for lower electronic states and Berry phases (96 atoms): 1,151 s on 16 vCPUs (AMD EPYC).", "r²SCAN single points in our DFT code, with a search for lower electronic states and Berry phases (96 atoms): 3,145 s on 8 vCPUs (Intel Xeon).", "PBEsol single points in our DFT code, with a search for lower electronic states and Berry phases (96 atoms): 2,646 s on 8 vCPUs (Intel Xeon).", "LDA single points in our DFT code, with a search for lower electronic states and Berry phases (96 atoms): 2,848 s on 8 vCPUs (Intel Xeon).", "one route's r²SCAN+rVV10 relaxations and elastic bands in our DFT code, with starts and steps from PET-MAD (96 atoms): 1,513 s on 8 vCPUs (Intel Xeon).", "r²SCAN+rVV10 single points in our DFT code, with a search for lower electronic states (96 atoms): 222 s on 8 vCPUs (AMD EPYC).", "HSE06 single points in our DFT code, with a search for lower electronic states (96 atoms): 140 s on one H100."]}